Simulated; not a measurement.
{"capacitor": "A film of polar (Pca2₁) HfO₂ (001), 8 cation planes thick, at the polar bulk's lattice, between C-ended TiC(111) electrodes", "model": "It's a periodic stack at 0 K, which starts as one domain with abrupt, coherent interfaces, though the search may move their outermost anions. One slab of the electrode joins the film's top to the next image's bottom, which shorts the capacitor. The cell's area is 78.5 Å², each plane has 6 of the film's cations, and the electrodes are strained onto it. Unless a change is named, the film starts stoichiometric, with each face ending in half of a plane of O, one for each outermost cation. Polarisation is counted from the cubic fluorite's, with every O kept between its two planes of cations.", "method": "Plane-wave PAW DFT in VASP 6.6.1 at 520 eV, with 2 irreducible k-points, Gaussian smearing of 0.15 eV and no spin. For each face the learned potential PET-MAD proposed structures, from a basin-hopping search of the registry and the outermost atoms' places, at one orientation of the electrode. Where it found several low ones, they were ranked by three DFT steps each, in a film of 6 cation planes whose middle was held as in the bulk. The whole stack's atoms and its third cell vector were then relaxed in r²SCAN+rVV10, with PET-MAD proposing the steps. Every other method is a single point on that structure. A barrier is the distance from the Fermi level to the film's band edge, extrapolated to its outermost cations along the straight line of the electrostatic potential at its middle's atoms, whose slope is the field. In a polar (001) fluorite that line is fitted with a tail from each face, which falls to 31% a plane, so its field is the one that the middle would have without the faces' distortions. r²SCAN+rVV10's edges are those of a crystal that repeats the film's middle, on a Γ-centred mesh and without spin–orbit coupling. Each other method's edges are those, moved by its difference from r²SCAN+rVV10 in the bulk. r²SCAN+rVV10, PBEsol, LDA and RPBE, whose gaps are too small, are each self-consistent in the whole stack, as is TASK, whose gap is wider. The values with HSE06's edges keep r²SCAN+rVV10's potential and Fermi level in the stack. The polarisation is the Berry phase of the crystal that repeats the middle, and the displacement field adds the electrons' response to the film's field, by PBEsol's optical permittivity. A layer's offset is null where it lacks a fifth or more of the bulk's anions. A contact is a pair within 1.2 times the sum of its covalent radii, and isn't a bond where anions lie between two metals.", "known_errors": "These ideal interfaces miss our marks against measured ones, which are rough, oxidised and full of defects. Our 52 barriers with HSE06's edges are a mean of 0.6 eV (28%) off, counting three that we couldn't calculate as wholly wrong, and their changes between electrodes 0.47 eV (94%), with 71% of signs right. In GaN the Fermi level always came out too near the valence band, by up to 1.2 eV. In our own tests, HSE06 in the whole stack differed from its edges alone by a mean of 0.15 eV, and by up to 0.7 (25%). An electrode twice as thick moved two stacks' barriers by up to 0.07 eV (3%), and Quantum ESPRESSO matched VASP's PBEsol barriers to a mean of 0.01 eV (under 1%). The barriers' changes on switching also miss our mark. Eight are a mean of 0.7 eV (130%) from measured ones, which is worse than guessing no change. SrRuO₃'s screening length on BaTiO₃ is 2.1 and 3.4 times two measured ones. An electrode twice as thick moved two stacks' changes by 0.05 eV (14 and 10%). Faces of nearly the same energy can have very different barriers, and the search can miss a lower one. Between HfO₂, Hf₀.₅Zr₀.₅O₂ and ZrO₂ on one electrode, beyond the usual shift between those films, 30% of the barriers differed by over 0.25 eV (14% of their mean), and the worst by 2.5 eV, which can reverse the change on switching. So such a difference may come from the face that was found, and not from the film or electrode.", "numerical_checks": "The relaxation took 6 DFT points, and left a largest force of 0.029 eV/Å. A single point with spin ended with no moment over 0.05 µB.", "doubts": ["Some of these results are doubtful; see the notes after them."], "the_film's_bulk": {"lattice": "stress-free", "atoms_in_its_cell": 12, "that_cell's_r²SCAN+rVV10_edges_A": [5.221, 5.012, 5.035], "angles_deg": [90.0, 90.0, 90.0], "gaps_eV": {"r²SCAN+rVV10": 4.95, "PBEsol": 4.36, "LDA": 4.28, "RPBE": 4.54, "TASK": 5.82, "HSE06": 6.12}, "the_polar_phase's_r²SCAN+rVV10_polarisation_across_the_film_uC_per_cm2": 54.8, "its_PBEsol_optical_permittivity": 5.0}, "the_electrodes": {"crystal": "rock-salt TiC", "face": "C-ended TiC(111)", "r²SCAN+rVV10_bulk_a_b_c_A": [4.319, 4.319, 4.319], "principal_strains_to_fit_the_film_percent": [-1.3, -1.5], "atomic_planes": 7, "atoms_in_its_first_plane": {"C": 10}}, "on_switching": {"about": "The downward state is the upward one inverted. Each polarity has its own lowest interfaces, so these include any change in their bonding or registry, which a real electrode may not follow. The effective screening length is ε₀ times the barrier's change over the displacement field's, and is negative where that bonding outweighs the imperfect screening."}, "polarised_upwards": {"outcome": "It stays polar, with 121% of the bulk's polarisation across its middle.", "between_the_outermost_cation_planes_A": 17.38, "barriers_at_the_bottom_and_top_eV": {"HSE06's edges on r²SCAN+rVV10's line-up": {"for_electrons": [2.22, 3.41], "for_holes": [4.02, 2.83]}, "r²SCAN+rVV10": {"for_electrons": [1.8, 2.99], "for_holes": [3.27, 2.08]}, "PBEsol": {"for_electrons": [1.56, 2.69], "for_holes": [2.93, 1.8]}, "LDA": {"for_electrons": [1.49, 2.6], "for_holes": [2.92, 1.8]}, "RPBE": {"for_electrons": [1.68, 2.84], "for_holes": [2.99, 1.83]}, "TASK": {"for_electrons": [2.29, 3.57], "for_holes": [3.66, 2.38]}, "PBEsol_on_a_finer_k-mesh": {"for_electrons": [1.57, 2.69], "for_holes": [2.92, 1.79]}}, "r²SCAN+rVV10_in_the_middle": {"upward_polarisation_of_its_structure_at_no_field_uC_per_cm2": 66.1, "upward_displacement_field_uC_per_cm2": 69.1, "strain_across_the_film_percent": -0.7}, "r²SCAN+rVV10_cation_planes_from_the_bottom": {"height_A": [0.0, 2.46, 4.99, 7.5, 10.0, 12.48, 14.95, 17.38], "cations'_offset_above_their_layer's_anions_A": [null, 0.32, 0.35, 0.34, 0.35, 0.35, 0.35, null], "that_offset_in_the_bulk_A": [0.29, 0.29, 0.29, 0.29, 0.29, 0.29, 0.29, 0.29], "states_at_the_Fermi_level_per_eV_and_cation": [0.08, 0.0048, 0.0003, 2.1e-05, 2.6e-05, 0.00034, 0.0056, 0.1], "cations'_mean_Bader_charge_e": [2.53, 2.65, 2.65, 2.65, 2.65, 2.65, 2.65, 2.44]}, "r²SCAN+rVV10_interfaces": {"bottom": {"outermost_cations_to_the_electrode's_first_plane_A": 1.69, "that_plane's_buckling_A": 0.91, "outermost_non-metals'_heights_beyond_those_cations_A": {"O": [1.24, 1.31, 2.02, 2.08, 2.09, 2.2]}, "contacts_from_the_film_to_the_electrode": [{"pair": "O–C", "per_nm2": 2.5, "shortest_and_mean_A": [1.38, 1.39]}, {"pair": "O–Ti", "per_nm2": 17.8, "shortest_and_mean_A": [2.0, 2.11]}, {"pair": "Hf–C", "per_nm2": 20.4, "shortest_and_mean_A": [2.07, 2.56]}, {"pair": "Hf–Ti", "per_nm2": 16.6, "shortest_and_mean_A": [3.33, 3.62]}], "this_face_has_reacted": "The electrode took 4 of the film's O in each cell, against 6 of its cations in a plane.", "Bader_charge_of_the_electrode's_nearer_half_e_per_nm2": 3.3, "outermost_non-metals'_mean_Bader_charges_e": {"O": -1.29}, "search": "PET-MAD relaxed 192 structures, and DFT tried 4. In J/m² over the chosen one they had 0.00, 0.09, 0.08, 0.08 in r²SCAN+rVV10, roughly, and 0.00, 0.03, 0.05, 0.07 on PET-MAD."}, "top": {"outermost_cations_to_the_electrode's_first_plane_A": 1.31, "that_plane's_buckling_A": 0.96, "outermost_non-metals'_heights_beyond_those_cations_A": {"O": [-0.56, -0.53, 1.81, 1.82, 1.87, 1.87]}, "contacts_from_the_film_to_the_electrode": [{"pair": "O–Ti", "per_nm2": 15.3, "shortest_and_mean_A": [2.0, 2.08]}, {"pair": "Hf–C", "per_nm2": 25.5, "shortest_and_mean_A": [2.21, 2.41]}, {"pair": "Hf–Ti", "per_nm2": 21.7, "shortest_and_mean_A": [3.14, 3.49]}], "the_film_is_reconstructed_here": "Its atoms under the outermost cations lie up to 1.1 Å from the bulk's sites.", "this_face_has_reacted": "The electrode took 4 of the film's O in each cell, against 6 of its cations in a plane.", "Bader_charge_of_the_electrode's_nearer_half_e_per_nm2": -1.63, "outermost_non-metals'_mean_Bader_charges_e": {"O": -1.3}, "search": "PET-MAD relaxed 192 structures, and DFT tried 3. In J/m² over the chosen one they had 0.00, 0.25, 0.34 in r²SCAN+rVV10, roughly, and 0.00, 0.26, 0.34 on PET-MAD."}}, "r²SCAN+rVV10_structure": {"formula": "O96Hf48C40Ti30", "cell_A": [[5.221, 0.0, 0.0], [0.0, 15.035, 0.0], [-1.127, -0.843, 28.605]], "only_these_atoms_are_printed": "those from 0.7 Å inside the outermost cations' planes to 3.7 Å outside"}}, "notes_on_the_results": {"doubts": ["In this stack, the bottom electrode's plane 1, counted from the film, rearranged, with atoms 1.5 Å (rms) from its crystal's sites.", "In this stack, the top electrode's plane 1, counted from the film, rearranged, with atoms 1.6 Å (rms) from its crystal's sites.", "In this stack, the bottom face reacted in the search and isn't abrupt, as the electrode took 4 of the film's O in each cell, against 6 of its cations in a plane.", "In this stack, the top face reacted in the search and isn't abrupt, as the electrode took 4 of the film's O in each cell, against 6 of its cations in a plane."]}, "run_times": ["r²SCAN+rVV10 relaxation of the film's bulk crystal in VASP (12 atoms): 678 s on 32 vCPUs (AMD EPYC).", "r²SCAN+rVV10, PBEsol, LDA, RPBE, TASK band edges of the film's bulk crystal in VASP (12 atoms): 100 s on 32 vCPUs (AMD EPYC).", "HSE06 band edges of the film's bulk crystal in VASP (12 atoms): 1,671 s on 32 vCPUs (AMD EPYC).", "r²SCAN+rVV10 Berry phases and PBEsol optical permittivity of the film's bulk crystal in VASP (12 atoms): 1,045 s on 32 vCPUs (AMD EPYC).", "r²SCAN+rVV10 relaxation of an electrode's bulk crystal in VASP (8 atoms): 642 s on 16 vCPUs (AMD EPYC).", "search for an interface's structure with the learned potential PET-MAD, 2 runs (142 atoms): 775 to 796 s each on 32 vCPUs (AMD EPYC).", "first relaxation of a capacitor with the learned potential PET-MAD, 7 runs (178 to 214 atoms): 18 to 27 s each on 8 vCPUs (Intel Xeon).", "r²SCAN+rVV10 relaxation of a capacitor in VASP, with steps from PET-MAD, 7 runs (178 to 214 atoms): 2,903 to 8,197 s each on 32 vCPUs (AMD EPYC, Intel Xeon).", "r²SCAN+rVV10 single point of a capacitor in VASP, with Bader charges by critic2 (214 atoms): 1,766 s on 32 vCPUs (Intel Xeon).", "PBEsol, LDA, RPBE single points of a capacitor in VASP (214 atoms): 4,235 s on 32 vCPUs (AMD EPYC).", "PBEsol single point of a capacitor in VASP (214 atoms): 5,056 s on 32 vCPUs (Intel Xeon).", "r²SCAN+rVV10 single point of a capacitor with spin in VASP (214 atoms): 5,530 s on 32 vCPUs (AMD EPYC).", "TASK single point of a capacitor in VASP (214 atoms): 1,744 s on 32 vCPUs (Intel Xeon).", "r²SCAN+rVV10 band edges and Berry phase of a crystal that repeats the film's middle in VASP (12 atoms): 87 s on 32 vCPUs (AMD EPYC)."]}